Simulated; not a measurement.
{"formula": "Sr2Pd3ZnAs4", "space_group": "P-4m2", "property": "orbital make-up of the electronic states", "method": {"name": "r²SCAN, with Löwdin's projections of the states", "program": "our DFT code", "known_error": "In our tests on 61 crystals, our DFT code and VASP agreed within 0.05 eV on a centre and 1 point on a share nine times in ten, but another choice of orbitals often changes a share by 10 to 60% of itself, and typically moves a centre by 0.1 eV, or by 0.3 for an early metal's d and 0.7 for a metal's p."}, "notes": ["Our DFT code projects the states on free atoms' orbitals, made orthogonal by Löwdin's method, and our own script averages over energy, so counts and shares are approximate.", "A shell's centre is the mean energy of the middle 80% of its filled states, over all its element's atoms, and its marks are the means around their 10% and 90% points. Its count includes its share of the bonds, so a formally empty shell has one too.", "In our tests against measurement (in arXiv:1505.05245 and arXiv:2007.11150), r²SCAN put the d states of Zn and Cd 1.6 to 3.2 eV too high.", "Energies are from the Fermi level, and states are counted down to −12 eV, or −17 for Zn 3d, As 4s and As 4p. A shell may have gaps between its marks, so its centre is a mean and needn't be a level. Weight in a distant band can pull a mark far out, and the centre too.", "Densities of states are of both spins, and are converged to about 5%, except beside narrow peaks and in dips. Those at the Fermi level are averaged over about 0.1 eV, so beside a steep edge they take in its tail.", "The rest of the states lies in shells that aren't named, such as most elements' outer s, or in no orbital, as between the atoms. Most metals' empty p shells aren't projected on, so their neighbours' counts and shares take in part of that weight.", "The empty d shell of Sr is projected on for the shares, and not for the counts.", "The d shell of Sr is wide enough to take in part of the neighbours' states, so its weight at the Fermi level can be too high."], "values": {"filled_shells": {"Pd 4d": {"electrons_per_atom": 9.3, "centre_eV": -3.43, "lower_mark_eV": -5.3, "upper_mark_eV": -1.5}, "Zn 3d": {"electrons_per_atom": 10.0, "centre_eV": -7.79, "lower_mark_eV": -7.9, "upper_mark_eV": -7.7}, "As 4s": {"electrons_per_atom": 1.7, "centre_eV": -11.29, "lower_mark_eV": -12.6, "upper_mark_eV": -4.9}, "As 4p": {"electrons_per_atom": 4.0, "centre_eV": -3.54, "lower_mark_eV": -6.0, "upper_mark_eV": -0.8}}, "states_at_the_fermi_level_per_eV_per_atom": 0.27, "mean_states_per_eV_per_atom_in_ranges_from_the_fermi_level": {"−1.5 to 0 eV": 0.48, "−0.3 to 0 eV": 0.3, "0 to 0.3 eV": 0.32, "0 to 1.5 eV": 0.28}, "shares_at_the_fermi_level_percent": {"As 4p": 49, "Pd 4d": 29, "Sr 4d": 11, "As 4s": 4, "the rest": 7}, "states_at_the_fermi_level_per_eV_per_atom_of_its_element": {"Sr 4d": 0.15, "Pd 4d": 0.26, "Zn 3d": 0.009, "As 4s": 0.026, "As 4p": 0.33}}, "structure": {"cell": {"a": 4.408, "c": 10.36}, "sites": [["Sr", "2g", 0, 0.5, 0.2552], ["Pd", "1a", 0, 0, 0], ["Pd", "2g", 0, 0.5, 0.6201], ["Zn", "1b", 0.5, 0.5, 0], ["As", "1c", 0.5, 0.5, 0.5], ["As", "1d", 0, 0, 0.5], ["As", "2g", 0, 0.5, 0.8641]], "relaxed_in": "r²SCAN", "starting_structure": "a calculated one from the Alexandria database"}, "ground_state": {"method": "r²SCAN", "program": "our DFT code", "energy_above_hull_meV_per_atom": 41, "magnetic_order": "none"}, "notes_on_the_results": {"notes": ["Within 1.5 eV of the Fermi level the density of states, per eV and atom and averaged over about 0.1 eV, is highest (0.67) at −1.35 eV. Within 1.5 eV of the Fermi level it is lowest (0.18) at +1.15 eV."]}, "run_times": {"this_property": ["Our DFT code, r²SCAN single point with density of states, 2 runs (10 atoms, 256 k-points, 1,575-point k-mesh for the density of states): 25 to 29 s each on 16 vCPUs (AMD EPYC).", "Of these, the runs added for the analysis of the shells (methods run: r²SCAN) used 7.7 vCPU-minutes.", "Of these, the runs added for the analysis of the Fermi level (methods run: r²SCAN) used 6.7 vCPU-minutes.", "A calculation may also rest on runs that weren't added for it."]}}